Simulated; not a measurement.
{"formula": "Ta5Ge", "space_group": "Cmmm", "property": "optical response and colour of a metal", "method": {"name": "r²SCAN", "program": "dft", "known_error": "In our tests on 21 metals, its reflectance near 633 nm missed the measured one by 4 percentage points in the median, but by 19 to 28 in copper, TiN and AuAl₂, and in an earlier test by 38 in VN."}, "notes": ["The spectrum is that of independent particles, without local fields or spin–orbit coupling. The free electrons' damping isn't calculated, but taken as 0.1 eV. The transitions between bands are smeared by 0.1 eV, and their lifetimes, which would smooth peaks and dips, are left out.", "A reflectance is a flat surface's at normal incidence, and the colour is that of its mirror reflection in daylight. They and ε are means over polarisations. The film is free-standing and has that mean ε, and the sunlight is AM1.5G. The sphere is far smaller than the wavelength, and a value for a range is a mean over photon energy.", "The lowest plasmon is taken as the first energy at which ε₁ rises through zero with an ε₂ under 2, or under 5 if that zero is sharp. The strongest peak of energy loss can lie far higher. Over 8 eV ε₁ often grazes zero, so the plasmon can be many eV wide, and another zero could have counted. Its energy hasn't been tested against measurement."], "values": {"unscreened_plasma_energy_of_free_electrons_eV": 3.65, "least_unscreened_plasma_energy_over_polarisations_eV": 3.07, "polarisation_of_plasmon_and_onset": "along c", "lowest_plasmon_eV": 21.63, "interband_onset_eV": null, "reflectance_percent": {"450 nm": 50, "550 nm": 56, "633 nm": 59, "650 nm": 59}, "permittivity_at_633_nm": {"ε1": 0.44, "ε2": 28}, "interband_ε2": {"0.5 eV": 75, "0.75 eV": 59, "1 eV": 43, "1.25 eV": 38, "1.5 eV": 31, "2 eV": 27, "3 eV": 16, "5 eV": 16}, "colour_CIELAB": {"L*": 80, "a*": 1, "b*": 6, "C*": 6}, "sunlight_absorbed_by_an_opaque_piece_percent": 41, "daylight_through_a_10_nm_film_percent": 19, "width_of_hyperbolic_range_eV": 0.0, "absorption_of_a_small_sphere_in_water_um2_per_um3": {"400 to 700 nm": 12, "700 to 1350 nm": 4.0}, "mean_interband_ε2_from_800_to_2500_nm": 47}, "structure": {"cell": {"a": 4.49, "b": 13.45, "c": 3.472}, "sites": [["Ta", "2a", 0, 0, 0], ["Ta", "4i", 0, 0.3351, 0], ["Ta", "4j", 0, 0.162, 0.5], ["Ge", "2c", 0.5, 0, 0.5]], "relaxed_in": "r²SCAN", "starting_structure": "a calculated one from the Alexandria database"}, "ground_state": {"method": "r²SCAN", "program": "dft", "energy_above_hull_meV_per_atom": 104, "magnetic_order": "none"}, "notes_on_the_results": {"notes": ["The free electrons' plasma energy is 3.65 eV (3.6 along a, 3.1 along b and 4.2 along c). The plasmon is given for light polarised along c, where the crystal conducts best. That polarisation's ε₁ first rises through zero at 1.19 eV, but with an ε₂ of 38 that is too damped to count as a plasmon. The lowest zero that is sharp, or has little loss, is the plasmon at 21.63 eV.", "For light polarised along c, the ε₂ of the transitions between bands is already over 1 at 0.3 eV, the lowest energy that is looked at, so no onset is given. A clear window, in which it stays under 1 just above the plasmon, is looked for only where the plasmon lies under 5 eV.", "At 633 nm, by axis, ε is 4.1 + 24i along a, 0.80 + 31i along b and −3.6 + 28i along c. Depending on the polarisation, it reflects 54% along a, 60% along b and 61% along c, a contrast of 7 points.", "The absorption of a small sphere of it in water has no strong, clear peak between 0.5 and 5 eV, but rises to 33 μm² per μm³ by 5 eV. The sphere's plasmon needs ε₁ near −3.5 and a small ε₂.", "From 1.79 eV to 2.49 eV, ε₁ is negative for one polarisation and positive for another, and that is the widest of several such stretches. But to count as hyperbolic it has to be larger in size than ε₂ in both, and no such range is 0.05 eV wide. Within that stretch it comes nearest at 2.14 eV, where ε is 4.0 + 24i along a, −4.3 + 25i along b and −2.9 + 23i along c."]}, "run_times": {"this_property": ["r²SCAN single point with independent-particle optics (6 atoms, 560 k-points, 57 empty bands): 22 min on 4 vCPUs (AMD EPYC)."]}}